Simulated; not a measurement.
{"formula": "C13H13F3O2", "space_group": "P-1", "property": "electric field gradients and quadrupole couplings", "method": {"name": "r²SCAN+rVV10", "program": "dft", "known_error": "In our tests on 74 crystals, 83 quadrupole couplings of various elements lay typically 10% from the measured ones, and within 25% four times in five, though small ones can be far off."}, "notes": ["The gradients are for atoms at rest. Vzz is the tensor's principal value of largest size. A coupling is the size of eQVzz/h, for the isotope's tabulated quadrupole moment Q (Stone, IAEA, INDC(NDS)-0833, 2021). A site's number counts its element's sites in the structure's order.", "Our tests had no ²H. Where water or a CH₃, NH₃ or NH₄ group turns, a measured coupling is an average, and can be far smaller.", "The remaining notes are on the crystal's structure and ground state.", "In a crystal of molecules, the gap in r²SCAN+rVV10 was typically 35 to 45% narrower than by G₀W₀ in our tests."], "caution": "Some of these results are doubtful; see the notes after them.", "structure": {"cell": {"a": 5.453, "b": 10.706, "c": 10.734, "alpha": 62.63, "beta": 89, "gamma": 82.02}, "sites": [["C", "2i", 0.0009, 0.196, 0.3288], ["C", "2i", 0.0439, 0.6582, 0.7174], ["C", "2i", 0.111, 0.3359, 0.9087], ["C", "2i", 0.1714, 0.8709, 0.703], ["C", "2i", 0.1768, 0.1833, 0.94], ["C", "2i", 0.262, 0.5769, 0.795], ["C", "2i", 0.262, 0.1565, 0.8189], ["C", "2i", 0.3238, 0.4204, 0.8371], ["C", "2i", 0.3887, 0.791, 0.7811], ["C", "2i", 0.3983, 0.3984, 0.7095], ["C", "2i", 0.4331, 0.6452, 0.8262], ["C", "2i", 0.444, 0.7763, 0.3771], ["C", "2i", 0.4761, 0.2408, 0.7526], ["H", "2i", 0.0544, 0.6212, 0.163], ["H", "2i", 0.0918, 0.3917, 0.3096], ["H", "2i", 0.0635, 0.3411, 1.0056], ["H", "2i", 0.1346, 0.9845, 0.6675], ["H", "2i", 0.1055, 0.1932, 0.7421], ["H", "2i", 0.1709, 0.1346, 0.3895], ["H", "2i", 0.2435, 0.4414, 0.6309], ["H", "2i", 0.2724, 0.9125, 0.1131], ["H", "2i", 0.3192, 0.0427, 0.8559], ["H", "2i", 0.3955, 0.4168, 0.1145], ["H", "2i", 0.4843, 0.3771, 0.9119], ["H", "2i", 0.5252, 0.8416, 0.8064], ["H", "2i", 0.4475, 0.5439, 0.3392], ["O", "2i", 0.1684, 0.0862, 0.0582], ["O", "2i", 0.3181, 0.8084, 0.1512], ["F", "2i", 0.2492, 0.7081, 0.4332], ["F", "2i", 0.3723, 0.277, 0.5217], ["F", "2i", 0.3751, 0.9131, 0.3461]], "relaxed_in": "r²SCAN+rVV10", "starting_structure": "a measured one from the Crystallography Open Database"}, "values": {"sites": {"C1": {"Vzz_1e21_V_per_m2": 3.05, "asymmetry": 0.09}, "C2": {"Vzz_1e21_V_per_m2": 2.64, "asymmetry": 0.22}, "C3": {"Vzz_1e21_V_per_m2": -0.82, "asymmetry": 0.29}, "C4": {"Vzz_1e21_V_per_m2": 2.96, "asymmetry": 0.16}, "C5": {"Vzz_1e21_V_per_m2": 5.73, "asymmetry": 0.21}, "C6": {"Vzz_1e21_V_per_m2": 2.62, "asymmetry": 0.45}, "C7": {"Vzz_1e21_V_per_m2": -0.84, "asymmetry": 0.57}, "C8": {"Vzz_1e21_V_per_m2": -1.04, "asymmetry": 0.67}, "C9": {"Vzz_1e21_V_per_m2": 3.05, "asymmetry": 0.09}, "C10": {"Vzz_1e21_V_per_m2": 0.72, "asymmetry": 0.88}, "C11": {"Vzz_1e21_V_per_m2": 2.67, "asymmetry": 0.26}, "C12": {"Vzz_1e21_V_per_m2": -4.55, "asymmetry": 0.03}, "C13": {"Vzz_1e21_V_per_m2": 2.62, "asymmetry": 0.57}, "H1": {"Vzz_1e21_V_per_m2": 2.72, "asymmetry": 0.01, "isotope": "2H", "quadrupole_coupling_size_MHz": 0.188, "highest_NQR_line_MHz": 0.142}, "H2": {"Vzz_1e21_V_per_m2": 2.9, "asymmetry": 0.07, "isotope": "2H", "quadrupole_coupling_size_MHz": 0.201, "highest_NQR_line_MHz": 0.154}, "H3": {"Vzz_1e21_V_per_m2": 2.7, "asymmetry": 0.02, "isotope": "2H", "quadrupole_coupling_size_MHz": 0.187, "highest_NQR_line_MHz": 0.141}, "H4": {"Vzz_1e21_V_per_m2": 2.92, "asymmetry": 0.06, "isotope": "2H", "quadrupole_coupling_size_MHz": 0.201, "highest_NQR_line_MHz": 0.154}, "H5": {"Vzz_1e21_V_per_m2": 2.69, "asymmetry": 0.01, "isotope": "2H", "quadrupole_coupling_size_MHz": 0.186, "highest_NQR_line_MHz": 0.14}, "H6": {"Vzz_1e21_V_per_m2": 2.88, "asymmetry": 0.05, "isotope": "2H", "quadrupole_coupling_size_MHz": 0.199, "highest_NQR_line_MHz": 0.152}, "H7": {"Vzz_1e21_V_per_m2": 2.72, "asymmetry": 0.03, "isotope": "2H", "quadrupole_coupling_size_MHz": 0.188, "highest_NQR_line_MHz": 0.142}, "H8": {"Vzz_1e21_V_per_m2": 3.01, "asymmetry": 0.17, "isotope": "2H", "quadrupole_coupling_size_MHz": 0.208, "highest_NQR_line_MHz": 0.165}, "H9": {"Vzz_1e21_V_per_m2": 2.7, "asymmetry": 0.03, "isotope": "2H", "quadrupole_coupling_size_MHz": 0.186, "highest_NQR_line_MHz": 0.141}, "H10": {"Vzz_1e21_V_per_m2": 2.86, "asymmetry": 0.07, "isotope": "2H", "quadrupole_coupling_size_MHz": 0.197, "highest_NQR_line_MHz": 0.151}, "H11": {"Vzz_1e21_V_per_m2": 2.63, "asymmetry": 0.02, "isotope": "2H", "quadrupole_coupling_size_MHz": 0.182, "highest_NQR_line_MHz": 0.137}, "H12": {"Vzz_1e21_V_per_m2": 2.84, "asymmetry": 0.06, "isotope": "2H", "quadrupole_coupling_size_MHz": 0.196, "highest_NQR_line_MHz": 0.15}, "H13": {"Vzz_1e21_V_per_m2": 2.74, "asymmetry": 0.03, "isotope": "2H", "quadrupole_coupling_size_MHz": 0.189, "highest_NQR_line_MHz": 0.143}, "O1": {"Vzz_1e21_V_per_m2": -17.4, "asymmetry": 0.25, "Vzz_axis": "at 87° to its shortest bond (to C)", "isotope": "17O", "quadrupole_coupling_size_MHz": 10.8, "highest_NQR_line_MHz": 3.2}, "O2": {"Vzz_1e21_V_per_m2": 16.4, "asymmetry": 0.91, "Vzz_axis": "at 49° to the line to its nearest atom, an H", "isotope": "17O", "quadrupole_coupling_size_MHz": 10.2, "highest_NQR_line_MHz": 2.73}, "F1": {"Vzz_1e21_V_per_m2": 27.1, "asymmetry": 0.05}, "F2": {"Vzz_1e21_V_per_m2": 26.9, "asymmetry": 0.04}, "F3": {"Vzz_1e21_V_per_m2": 27.0, "asymmetry": 0.03}}}, "ground_state": {"method": "r²SCAN+rVV10", "program": "dft", "energy_above_hull_meV_per_atom": 194, "magnetic_order": "none"}, "notes_on_the_results": {"notes": ["By Löwdin's projections, O1's p orbital along the axis of Vzz holds 1.84 electrons, and the two across it 1.44 each on average; O2's p orbital along the axis of Vzz holds 1.32 electrons, and the two across it 1.80 each on average. These counts move charge from anions to cations, so they compare only between sites with like neighbours, and to about 0.03 electron. In our tests such counts followed large changes of a gradient, but not always those of about 10%.", "Where the asymmetry is near 1, Vzz's sign and axis say little.", "The remaining notes are on the crystal's structure and ground state.", "Its volume ends 10% smaller than in the measured structure from which it began. The calculation leaves out thermal and zero-point expansion."]}, "run_times": {"this_property": ["r²SCAN+rVV10 single point with electric field gradients (62 atoms, 90 k-points): 25 s on 16 vCPUs (AMD EPYC).", "r²SCAN+rVV10 single point (62 atoms, 90 k-points): 43 s on 16 vCPUs (AMD EPYC).", "Together these used 18 vCPU-minutes."]}}